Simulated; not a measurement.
{"defect": "a vacancy of O", "place": "1.7 Å from the electrode's outer plane at interface 1", "stack": "amorphous SiO₂ between Mo(110) electrodes with 1.8 more O per nm²", "series": ["A vacancy of O, in a stack of amorphous SiO₂ between Mo(110) electrodes with 1.8 more O per nm², by its depth", "A vacancy of O at the interface, for amorphous SiO₂ between electrodes, by the electrode"], "model": "The clean cell has 210 atoms and an area of 112 Å², with sides of 10.3 and 10.9 Å. It repeats the electrode and the oxide with no vacuum, so it's a shorted capacitor with two interfaces, whose outer planes of metal are 19.5 Å apart. The electrode is 5 atomic planes of bcc Mo(110). It has r²SCAN's lattice. The oxide has 2 O atoms beyond its formula for each interface. The learned potential PET-MAD melted the oxide and cooled it over 19 ps to its bulk's density, with springs that kept the electrode whole, the silica fully bonded and the layers from mixing. r²SCAN took the lowest of 2 such stacks, tried 14 local disturbances on it (none of the last round lowered it by over 0.06 eV), and relaxed its atoms and period. It is one model, and a real interface has many structures. A barrier comes from a straight line through the oxide's inner potentials, extended towards the metal, though in a glass they can bend. ", "method": "Plane-wave PAW DFT, with waves that fade out about a cutoff of 510 eV and end at 561, a shifted 2×2×1 k-mesh and 0.2 eV of Gaussian smearing, extrapolated to none. The meta-GGA r²SCAN relaxed all the atoms. The screened hybrid HSE06, the meta-GGA LAK and the GGA PBEsol are single points on its structures. Each functional's last run had a search for lower electronic states, and a free spin unless a note says otherwise. A hybrid gives the oxide the widest gap of these, and is the least suited to the metal. The learned potential PET-MAD relaxed 13 starts at this site. r²SCAN relaxed 2 of the resulting forms. Before r²SCAN's lowest form was chosen, another learned potential relaxed 64 distortions of the best so far, and r²SCAN relaxed 3 of the new forms that it gave. The lattice is the clean stack's. Every formation energy includes r²SCAN's step to a 4×4×1 mesh, which is −0.04 eV. The oxide's band edges are its bulk's in the same functional, lined up by the potential at its inner atoms. A glass's lie in the tails of its bands. The cell is neutral, so any charge on the defect comes from the electrodes, whose Fermi level sets it. Every value is for this cell's 8.9 × 10¹³ defects per cm², with no correction to a lone defect. Inside the oxide that density favours smaller charges, lowers a positive defect's levels and raises a negative one's. No value has vibrations or temperature.", "known_errors": "Against 10 measured barriers for electrons, in stacks with stoichiometric interfaces, HSE06 was 1.34 eV off on average (42% of their size), mostly too low. That failed our check, as it did no better between like cases than predicting no change. Against 8 measured barriers for electrons, in stacks with oxidised interfaces, HSE06 was 0.80 eV off on average (25% of their size), mostly too low. That failed our check, as it did no better between like cases than predicting no change. A defect's shift of the barrier had the measured sign in 9 of 9 cases in HSE06, as a median over sites, though 7 of those medians were under 0.1 eV. No formation energy or size of a shift was checked. Where this model's barriers differ from a real gate's, a defect inside the oxide can take another charge there, and its energy differs by about its charge times that. In r²SCAN, doubling the cell's area (at one k-point) lowered the formation energies of charged defects inside the oxide by 0.07 to 0.21 eV in HfO₂ (four cases, averaging 3.5% of their mean size) and by 0.4 to 0.5 eV in SiO₂ (three, 23%). It moved two in amorphous Al₂O₃ by −0.1 and +0.7 eV, the second of which had rebuilt the small cell's glass, and two at an interface by up to 0.06 eV. A harder search, from other random starts, agreed within 0.02 eV in 22 of 23 sampled cases, and lowered one O vacancy in a glass by 1.4 eV (23%). Both used only PET-MAD. Further starts from another learned potential lowered 5 of 50 cases by over 0.1 eV, by a median of 0.4 eV (19%) and up to 4.8, and the method says whether this case had those. No search annealed, so a lower form can still be missed, above all in a glass.", "notes": ["It's only metastable here: a relaxation in which the vacancy hopped or its surroundings rebonded gave a lower formation energy, of about 3.64 eV in r²SCAN.", "In r²SCAN the bonding also changed over 5 Å from the defect (Mo7–O154 and Mo11–O122), which is particular to this model, and the bands' shifts include that dipole."], "conventions": "A formation energy exchanges atoms with O₂ molecules. Edges and peaks count from the Fermi level, and the near atoms' places from the defect, with z rising through the oxide from interface 1 to 2. The barrier runs from the Fermi level to the oxide's conduction edge. The bands' shift fades towards a far electrode because the two are shorted. The barrier's shift follows that of the bands back to the nearer interface, and a positive one raises the electrode's effective work function. A peak is one in the density of Kohn–Sham states on the oxide's atoms near the defect, between −5 and +2.8 eV, and isn't a charge transition level. An orbital of both spins that lay wholly on those atoms would count as two states. The energy of moving this site's O atom elsewhere is the vacancy's formation energy plus that of the O in its new place, in a separate cell with r²SCAN's structure, so the two don't interact. A negative scavenging energy means that the electrode's interior would take it. An O that is added at the interface often takes another's site and pushes that one along it or into the oxide, so its energy depends on this model's structure.", "the_site_in_the_clean_stack_in_r²SCAN": [{"atom": "O193", "bonds_angstrom": ["Si 1.63", "Mo 2.17", "Mo 2.19"], "bader_charge": -1.5}], "formation_energy_eV": {"HSE06": 4.22, "LAK": 4.4, "r²SCAN": 4.49, "PBEsol": 4.26}, "scavenging_energies_eV": {"between the electrode's inner atoms": {"HSE06": 3.61, "LAK": 3.38, "r²SCAN": 3.52, "PBEsol": 3.33}}, "moving_its_O_to_the_nearer_interface_eV": {"HSE06": 0.26, "LAK": 0.33}, "electron_barrier_of_the_clean_interface_eV": {"HSE06": 3.04, "LAK": 2.46, "r²SCAN": 2.7, "PBEsol": 2.35}, "shift_of_that_barrier_eV": {"HSE06": 0.15, "LAK": 0.15, "r²SCAN": 0.14, "PBEsol": 0.14}, "agreement_of_the_functionals": {"formation_energy": "the same sign in all, with a spread of 0.27 eV, or 6% of its mean size", "shift_of_the_barrier": "the same sign in all, with a spread of 0.01 eV, or 7% of its mean size"}, "relaxed_structure": {"r²SCAN": {"bonds_angstrom": {"Si175": {"O190": 1.69, "O106": 1.71, "O191": 1.74, "Mo72": 2.76}, "Mo72": {"Si161": 2.61, "Mo79": 2.64, "Mo68": 2.65, "Si175": 2.76, "Mo73": 2.8, "Mo55": 2.82, "Mo76": 2.82, "Mo60": 2.88, "Mo75": 3.11, "Mo56": 3.21, "Mo77": 3.23, "Mo59": 3.26}, "Mo79": {"Mo72": 2.64, "Mo80": 2.7, "Mo59": 2.7, "Mo62": 2.7, "Mo78": 2.72, "Mo75": 2.76, "Mo76": 3.09, "Mo55": 3.11, "Mo74": 3.11, "Mo64": 3.17}}, "distances_across_the_vacancy_angstrom": {"Mo72–Mo79": {"now": 2.64, "clean": 2.74}, "Si175–Mo72": {"now": 2.76, "clean": 3.36}, "Si175–Mo79": {"now": 3.2, "clean": 3.52}}, "new_bonds_between_host_atoms_angstrom": {"Mo7–O154": 2.26, "Mo11–O122": 2.51, "Mo72–Si175": 2.76}, "largest_move_of_a_host_atom_angstrom": {"within 5 Å": 0.48, "beyond": 0.58}, "near_atoms_angstrom": {"Si175": [-0.03, 0.69, 1.05], "Mo72": [-1.06, 0.66, -1.51], "Mo79": [1.48, -0.05, -1.67], "O191": [1.66, 0.98, 1.3], "O106": [0.1, -0.31, 2.43], "O190": [-1.08, 1.9, 1.61], "Mo76": [-0.8, -2.13, -1.75], "Si161": [-2.12, 2.15, 0.36], "Si150": [1.74, -0.18, 2.51], "O152": [2.25, -1.63, 1.99], "Mo75": [1.27, 2.71, -1.76], "Mo80": [1.81, -2.72, -1.71], "Mo68": [-1.27, 3.28, -1.82], "Mo59": [0.33, -1.12, -3.86], "Mo77": [-3.4, -1.56, -1.77], "O110": [-3.72, 1.78, 0.71], "Mo55": [0.09, 1.58, -3.92], "Mo73": [-3.81, 1.17, -1.61], "Mo78": [4.14, -0.65, -1.64], "Mo60": [-2.32, -0.44, -3.86], "Mo74": [3.91, 1.9, -1.77], "Mo62": [2.72, 0.94, -3.86], "Mo56": [-2.55, 2.26, -3.85], "Mo64": [2.97, -1.8, -3.84]}}}, "other_minima_without_the_electronic_search": {"r²SCAN": [{"eV_higher": 0.35}, {"eV_higher": 0.48}]}, "electrons": {"HSE06": {"oxide_edges_nearest_the_defect_in_the_clean_stack_eV": {"valence": -4.43, "conduction": 3.04}, "those_edges_as_the_layer_of_defects_shifts_them_eV": {"valence": -4.35, "conduction": 3.12}, "peaks_that_it_adds_in_that_gap": [{"eV": -4.07, "state": "filled", "states_on_the_near_atoms": 1.1, "mostly_on": ["O106", "O191"]}], "bader_electrons_gained_by_the_electrode": 0.37, "bader_charges": {"Si175": 2.13, "Mo72": 0.09, "Mo79": 0.05}, "their_changes_from_the_clean_stack": {"Si175": -1.16, "Mo72": -0.23, "Mo79": -0.17}, "spin_on_the_near_atoms_muB": 0.0, "shift_of_the_oxide's_bands_eV_by_distance_from_that_interface": {"4 Å": 0.08, "8 Å": 0.09, "10 Å": 0.05, "13 Å": 0.01, "16 Å": 0.0}}, "LAK": {"oxide_edges_nearest_the_defect_in_the_clean_stack_eV": {"valence": -3.76, "conduction": 2.46}, "those_edges_as_the_layer_of_defects_shifts_them_eV": {"valence": -3.68, "conduction": 2.54}, "peaks_that_it_adds_in_that_gap": [{"eV": -3.39, "state": "filled", "states_on_the_near_atoms": 1.3, "mostly_on": ["O106", "O191", "Si175"]}], "bader_electrons_gained_by_the_electrode": 0.33, "bader_charges": {"Si175": 2.1, "Mo72": 0.18, "Mo79": 0.06}, "their_changes_from_the_clean_stack": {"Si175": -1.24, "Mo72": -0.19, "Mo79": -0.15}, "spin_on_the_near_atoms_muB": 0.0, "shift_of_the_oxide's_bands_eV_by_distance_from_that_interface": {"4 Å": 0.08, "8 Å": 0.09, "10 Å": 0.05, "13 Å": 0.01, "16 Å": 0.0}}, "r²SCAN": {"oxide_edges_nearest_the_defect_in_the_clean_stack_eV": {"valence": -3.66, "conduction": 2.7}, "those_edges_as_the_layer_of_defects_shifts_them_eV": {"valence": -3.58, "conduction": 2.78}, "peaks_that_it_adds_in_that_gap": [{"eV": -3.29, "state": "filled", "states_on_the_near_atoms": 1.3, "mostly_on": ["O106", "O191", "Si175"]}], "bader_electrons_gained_by_the_electrode": 0.36, "bader_charges": {"Si175": 2.12, "Mo72": 0.12, "Mo79": 0.06}, "their_changes_from_the_clean_stack": {"Si175": -1.19, "Mo72": -0.22, "Mo79": -0.17}, "spin_on_the_near_atoms_muB": 0.0, "shift_of_the_oxide's_bands_eV_by_distance_from_that_interface": {"4 Å": 0.08, "8 Å": 0.09, "10 Å": 0.05, "13 Å": 0.01, "16 Å": 0.0}}, "PBEsol": {"oxide_edges_nearest_the_defect_in_the_clean_stack_eV": {"valence": -3.28, "conduction": 2.35}, "those_edges_as_the_layer_of_defects_shifts_them_eV": {"valence": -3.21, "conduction": 2.42}, "peaks_that_it_adds_in_that_gap": [{"eV": -2.92, "state": "filled", "states_on_the_near_atoms": 1.7, "mostly_on": ["O106", "O191", "Si175"]}], "bader_electrons_gained_by_the_electrode": 0.36, "bader_charges": {"Si175": 2.09, "Mo72": 0.07, "Mo79": 0.05}, "their_changes_from_the_clean_stack": {"Si175": -1.12, "Mo72": -0.23, "Mo79": -0.18}, "spin_on_the_near_atoms_muB": 0.0, "shift_of_the_oxide's_bands_eV_by_distance_from_that_interface": {"4 Å": 0.07, "8 Å": 0.08, "10 Å": 0.04, "13 Å": 0.01, "16 Å": 0.0}}}, "run_times": ["search of the defect's forms with the learned potential PET-MAD, 3 runs (209 to 211 atoms): 148 to 293 s each on 16 vCPUs (AMD EPYC, Intel Xeon).", "relaxation with r²SCAN, 22 runs (209 to 211 atoms): 91 to 535 s each on 16 vCPUs (AMD EPYC, Intel Xeon).", "single point with r²SCAN, 8 runs (209 to 211 atoms): 235 to 771 s each on 16 vCPUs (AMD EPYC).", "relaxations with a learned potential, and not DFT, 3 runs (209 to 211 atoms): 9 to 12 s each on one shared H100.", "single point with HSE06, 3 runs (209 to 211 atoms): 152 to 191 s each on one H200.", "single point with LAK, 4 runs (209 to 211 atoms): 902 to 1,792 s each on 16 vCPUs (AMD EPYC, Intel Xeon).", "single point with PBEsol, 4 runs (209 to 211 atoms): 333 to 448 s each on 16 vCPUs (AMD EPYC).", "survey of an interstitial's places with the learned potential PET-MAD, 2 runs (211 atoms): 78 to 143 s each on 16 vCPUs (AMD EPYC, Intel Xeon).", "single point with HSE06 (211 atoms): 387 s on one H100."]}